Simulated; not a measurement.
{"formula": "Pb2CeCrO6", "space_group": "P2_1/c", "property": "refractive index and optical absorption", "method": {"name": "r²SCAN+U by independent particles, moved to HSE06's gap, without excitons, local fields, phonons or spin–orbit coupling", "program": "dft", "known_error": "We have no test on magnets, and in our tests on 54 other crystals with direct gaps over 1.2 eV, it missed the refractive index measured below the gap by 3% on average."}, "notes": ["HSE06 can hold up moments and open a false gap in a compound that is really a metal, as many with one d electron or a mixed valence are.", "The onsets share the error of HSE06's gap. In our tests on 44 magnetic insulators of 3d metals, HSE06 missed the measured gap, mostly an edge of absorption, by 0.7 eV on average, and was usually too wide.", "Coordinates of k are in the reciprocal axes of the conventional cell.", "The remaining notes are on the crystal's structure and ground state.", "r²SCAN+U can choose the wrong magnetic order, or give one to a crystal that really has none."], "caution": "Some of these results are doubtful; see the notes after them.", "values": {"refractive_index_at_long_wavelengths": 2.65, "electronic_permittivity": 7.04, "refractive_index_at_589_nm": 2.68, "refractive_index_at_589_nm_by_polarisation": {"nearly perpendicular to the ab plane": 2.4, "at 3° from a": 2.79, "along b": 2.83}, "birefringence_at_long_wavelengths": 0.16, "birefringence_at_589_nm": 0.432, "abbe_number": null, "onset_of_direct_absorption_at_1_per_μm_eV": 1.6, "onset_above_band_gap_eV": 0.42, "onset_of_direct_absorption_at_10_per_μm_eV": 2.04, "direct_absorption_at_589_nm_per_μm": 12, "efficiency_of_an_ideal_solar_cell_0.5_μm_thick_by_direct_absorption_percent": 24.0}, "structure": {"cell": {"a": 5.828, "b": 5.695, "c": 9.984, "beta": 122.52}, "sites": [["Pb", "4e", 0.2951, 0.039, 0.7615], ["Ce", "2a", 0, 0, 0], ["Cr", "2d", 0.5, 0, 0.5], ["O", "4e", 0.2264, 0.1915, 0.4901], ["O", "4e", 0.3088, 0.7224, 0.4924], ["O", "4e", 0.3168, 0.0173, 0.2644]], "relaxed_in": "r²SCAN+U (U = 1 eV on Ce and 1 eV on Cr)", "starting_structure": "a calculated one from the Alexandria database"}, "ground_state": {"method": "r²SCAN+U", "program": "dft", "energy_above_hull_meV_per_atom": 163, "magnetic_order": "ferromagnetic", "kind_of_order_is_decided_in_this_method": false}, "notes_on_the_results": {"notes": ["Every transition is moved up by 1.07 eV, which makes the least direct gap 1.31 eV, as in HSE06. The band gap in HSE06 is 1.18 eV, and without phonons nothing is absorbed between the two.", "The transition across r²SCAN+U's least direct gap, at a point near k = (0.18, 0, −0.11), is forbidden or nearly so: its Kane energy 2|p|²/m is under 0.01 eV. No transition at that point up to 3.0 eV higher has a mean Kane energy of 1 eV.", "Some polarisation reaches 1 per μm at 1.49 eV, and at 1.63 eV all of them do, a spread of 0.14 eV. The first polarisation lies at 59° from a and the last at 17° from a, 42° apart.", "Up to 8 eV, the mean ε₂, smoothed by 0.1 eV, has peaks of 2.4 at 2.1 eV and 8.6 at 6.5 eV.", "Light of 589 nm lies above the direct gap, so the index there is the real part of a complex one, which we haven't tested and which can change fast with the wavelength. The mean index rises by 0.0658 from 656 to 486 nm, for an Abbe number of 25.2, which doesn't count, since the crystal absorbs at or near those wavelengths.", "Sunlight (AM1.5G) offers 40.8 mA/cm² above the band gap of 1.18 eV, of which a film 500 nm thick on a mirror, with no reflection at its front, absorbs 29.6 by direct transitions. With only the radiative loss of a perfect absorber with that gap, a film's efficiency would be 24.0%. That is as uncertain as the absorption near the edge.", "The shift exceeds the gap that it corrects, so the strength of the absorption near the edge is uncertain. Where that absorption is strong, the index is uncertain too, even at long wavelengths. In a magnet one shift for all transitions is crude, and those within an ion's own shell, which colour many such crystals, are missing. If p, d or f levels of Pb form a band edge, spin–orbit coupling mixes them, which can brighten a weak or forbidden transition, though not one that parity forbids, and can shrink the spread between polarisations. r²SCAN+U misplaces the f levels of Ce, so the transitions from or to them are unreliable.", "The remaining notes are on the crystal's structure and ground state.", "The magnetic order is undecided, since the lowest states are too close to rank with confidence.", "The gap depends on the order: in r²SCAN+U and on the same k-points, another state, with opposed spins and no net moment, has a gap of 0.41 eV.", "In our tests on oxides of tetravalent or pentavalent Cr, so narrow a gap in r²SCAN with a U was typically a quarter of HSE06's. So it may be several times too narrow, though the only one that we could set against measurement was too wide."]}, "run_times": {"this_property": ["HSE06 single point with band energies (20 atoms, 24 k-points, bands at 7 k-points, spin-polarised): 7.3 min on 16 vCPUs (Intel Xeon).", "r²SCAN+U single point with independent-particle optics, 2 runs (20 atoms, 336 k-points, spin-polarised): 3.0 min (1 k-point for the optics, 58 empty bands) and 75 min (95 empty bands, k·p interpolation between the k-points) on 16 vCPUs (Intel Xeon).", "Together these used 23 vCPU-hours."]}}